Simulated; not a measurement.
{"formula": "CsRbAs2P", "space_group": "Fmmm", "property": "refractive index and optical absorption", "method": {"name": "r²SCAN+rVV10 by independent particles, moved to HSE06's gap, without excitons, local fields, phonons or spin–orbit coupling", "program": "dft", "known_error": "In our tests on 54 crystals with direct gaps over 1.2 eV, it missed the refractive index measured below the gap by 3% on average, while Abbe numbers were about a quarter too high, and absorption near the edge was often only half the measured."}, "notes": ["Local fields, which are strong in a molecule or a molecular ion, would lower the index most along its bonds, and can halve the birefringence.", "The onsets share the error of HSE06's gap. In our tests on 150 semiconductors to which it gave 1 to 4 eV, HSE06 missed the measured gap by 0.3 eV on average, and was up to about 1 eV too narrow in ionic ones.", "Coordinates of k are in the reciprocal axes of the conventional cell."], "caution": "The crystal's structure or ground state is in some doubt; see the notes after the results.", "values": {"refractive_index_at_long_wavelengths": 2.59, "electronic_permittivity": 6.84, "refractive_index_at_589_nm": 2.16, "refractive_index_at_589_nm_by_polarisation": {"along a": 2.47, "along b": 2.08, "along c": 1.95}, "birefringence_at_long_wavelengths": 0.809, "birefringence_at_589_nm": 0.521, "abbe_number": null, "onset_of_direct_absorption_at_1_per_μm_eV": 1.38, "onset_above_band_gap_eV": 0.33, "onset_of_direct_absorption_at_10_per_μm_eV": 1.7, "direct_absorption_at_589_nm_per_μm": 41, "efficiency_of_an_ideal_solar_cell_0.5_μm_thick_by_direct_absorption_percent": 24.0}, "structure": {"cell": {"a": 8.833, "b": 10.144, "c": 15.893}, "sites": [["Cs", "8f", 0.25, 0.25, 0.25], ["Rb", "8h", 0, 0.237, 0], ["As", "16n", 0.2247, 0, 0.4247], ["P", "8i", 0, 0, 0.355]], "relaxed_in": "r²SCAN+rVV10", "starting_structure": "a calculated one from the Open Quantum Materials Database"}, "ground_state": {"method": "r²SCAN+rVV10", "program": "dft", "energy_above_hull_meV_per_atom": 19, "magnetic_order": "none"}, "notes_on_the_results": {"notes": ["Every transition is moved up by 0.35 eV, which makes the least direct gap 1.11 eV, as in HSE06. The band gap in HSE06 is 1.05 eV, and without phonons nothing is absorbed between the two.", "The transition across r²SCAN+rVV10's least direct gap, at the zone-boundary point k = (0, 1, 0), is weak: its Kane energy 2|p|²/m is 0.05 eV, as a mean over polarisations (0.00 along a, 0.15 along b and 0.00 along c). The first transition at that point whose mean Kane energy is 1 eV or more lies 2.25 eV higher.", "Some polarisation reaches 1 per μm at 1.36 eV, and at 1.63 eV all of them do, a spread of 0.27 eV. By axis, it is first reached at 1.36 eV along a, 1.59 eV along b and 1.63 eV along c.", "Up to 8 eV, the mean ε₂, smoothed by 0.1 eV, has peaks of 11 at 1.9 eV, 6.4 at 4.1 eV and 7.8 at 5.5 eV.", "Light of 589 nm lies above the direct gap, so the index there is the real part of a complex one, which we haven't tested and which can change fast with the wavelength. The mean index doesn't rise from 656 nm to 486, where it is 3.20 and 1.74, so it has no Abbe number.", "The mean indices, the absorption, its onsets and the efficiency are from n and k averaged over the three principal polarisations, whose permittivities are the eigenvalues of the complex tensor. The electronic permittivity is the mean of those eigenvalues in the static limit, and so needn't be the mean index squared. At 589 nm the three polarisations have indices of 1.95, 2.08 and 2.47, and coefficients 4πk/λ of 84, 6.1 and 34 per μm. Where the polarisations differ much, a real film or powder can be far from their mean, depending on its grains' size and orientation. Strong transitions at lower photon energies push at least one polarisation's ε₁ near or below zero there. Local fields and those transitions' lifetimes would move and weaken that resonance, so the values at this wavelength are only rough.", "Sunlight (AM1.5G) offers 45.8 mA/cm² above the band gap of 1.05 eV, of which a film 500 nm thick on a mirror, with no reflection at its front, absorbs 34.9 by direct transitions. With only the radiative loss of a perfect absorber with that gap, a film's efficiency would be 24.0%.", "The remaining notes are on the crystal's structure and ground state.", "At its size, the gap in r²SCAN+rVV10 is typically 20 to 40% too narrow, by our tests, and can be under half the real one."]}, "run_times": {"this_property": ["HSE06 single point with band energies (10 atoms, 45 k-points, bands at 6 k-points): 20 s on 16 vCPUs (Intel Xeon).", "r²SCAN+rVV10 single point with independent-particle optics (10 atoms, 96 k-points, 48-point k-mesh for the optics, 114 bands, k·p interpolation between the k-points): 45 s on 4 vCPUs (Intel Xeon).", "r²SCAN+rVV10 single point with independent-particle optics (10 atoms, 96 k-points, 1 k-point for the optics, 18 empty bands): 26 s on 4 vCPUs (Intel Xeon).", "Together these used 10 vCPU-minutes."]}}